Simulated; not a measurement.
{"formula": "Y2Ni3PdGe4", "space_group": "P-4m2", "property": "Bader charges", "method": {"name": "r²SCAN, with Bader's analysis of the density", "program": "our DFT code", "known_error": "In our tests on over 100 crystals, our DFT code's and VASP's mean charges of an element differed by 0.01 e in the median, and by about 0.3 e at most, in perchlorates, where our DFT code's match a calculation with all the electrons."}, "notes": ["Sites are numbered by element in the order of the structure's list, and are given only where an element's atoms differ by 0.05 e or more.", "A Bader charge is not an oxidation state: in a salt it's usually smaller, and in an alloy it also counts how the atoms share the space.", "Our own script averages the atoms' charges, and gives any maximum of the density on a bond between two like atoms of a non-metal or metalloid to those atoms.", "Electrons between the atoms, as in an electride, count as an atom's unless the density has a maximum there."], "values": {"mean_charges_e": {"Y": 1.75, "Ni": -0.5, "Pd": -0.74, "Ge": -0.31}, "charges_of_unlike_sites_e": {"Ni1": -0.26, "Ni2": -0.63, "Ge1": -0.25, "Ge2": -0.25, "Ge3": -0.38}, "mean_basin_volumes_Å3": {"Y": 15.1, "Ni": 14.6, "Pd": 18.9, "Ge": 17.5}}, "structure": {"cell": {"a": 4.094, "c": 9.725}, "sites": [["Y", "2g", 0, 0.5, 0.2552], ["Ni", "1a", 0, 0, 0], ["Ni", "2g", 0, 0.5, 0.6206], ["Pd", "1b", 0.5, 0.5, 0], ["Ge", "1c", 0.5, 0.5, 0.5], ["Ge", "1d", 0, 0, 0.5], ["Ge", "2g", 0, 0.5, 0.8591]], "relaxed_in": "r²SCAN", "starting_structure": "a calculated one from the Alexandria database"}, "ground_state": {"method": "r²SCAN", "program": "our DFT code", "energy_above_hull_meV_per_atom": 7, "magnetic_order": "none"}, "run_times": {"this_property": ["Our DFT code, r²SCAN single point with Bader charges (10 atoms, 576 k-points): 52 s on 4 vCPUs (AMD EPYC)."]}}